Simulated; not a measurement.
{"formula": "Rb6TeO6", "space_group": "R-3", "property": "spin–orbit splittings at the band edges", "method": {"name": "r²SCAN with spin–orbit coupling", "program": "dft", "known_error": "In our tests on 11 semiconductors with no atom heavier than tellurium, r²SCAN's split-off energies were typically 5% under the measured ones (in Carrier and Wei, arXiv:cond-mat/0403409), while its gaps are usually too narrow, and its spin splittings have had only one test against measurement (Sakano et al., arXiv:1205.3005)."}, "notes": ["The bands, and so the gap, were made self-consistent with spin–orbit coupling, with no atom moved.", "The crystal has an inversion, which with time reversal keeps every level twofold, so no band's spins are split.", "Coordinates of k are in the reciprocal axes of the conventional cell.", "The remaining notes are on the crystal's structure and ground state.", "The gap in r²SCAN is typically 20 to 30% too narrow, by our tests."], "structure": {"cell": {"a": 10.278, "c": 8.767}, "sites": [["Rb", "18f", 0.0466, 0.2537, 0.6664], ["Te", "3a", 0, 0, 0], ["O", "18f", 0.0317, 0.1707, 0.1306]], "relaxed_in": "r²SCAN", "starting_structure": "a calculated one, made by putting other elements into a structure from the Materials Project or the Crystallography Open Database and relaxing it with the learned potential PET-OMat"}, "values": {"r²SCAN_gap_without_the_coupling_eV": 1.88, "r²SCAN_gap_with_the_coupling_eV": 1.88, "valence_top_at": "zone-boundary point k = (0.5, 0, 0.5)", "conduction_bottom_at": "Γ", "valence_spin_splitting_meV": 0, "valence_spin_splitting_coefficient_α_eV_Å": 0, "conduction_spin_splitting_meV": 0, "conduction_spin_splitting_coefficient_α_eV_Å": 0}, "ground_state": {"method": "r²SCAN", "program": "dft", "energy_above_hull_meV_per_atom": 4, "magnetic_order": "none"}, "notes_on_the_results": {"notes": ["Without the coupling, the valence edge at the zone-boundary point k = (0.5, 0, 0.5) has three levels within 190 meV. With it, the second pair of levels there lies 142 meV lower than the first, and the third 190 meV lower. The closest fit to one threefold level has a split-off energy of 10 meV. That doesn't count as a value, since unrelated levels can fit so small an energy by chance.", "Without the coupling, the conduction edge isn't a threefold level that lies clear of the other bands, so it gets no split-off energy."]}, "run_times": {"this_property": ["r²SCAN+SOC single point with band energies (13 atoms, 54 k-points, with a search for the band edges over many further k-points): 14 s on 16 vCPUs (Intel Xeon)."]}}